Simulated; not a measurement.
{"formula": "AgCN", "space_group": "R3m", "property": "lattice thermal conductivity", "of": {"temperature_K": 300}, "method": {"name": "harmonic phonons by finite displacements in r²SCAN+rVV10", "program": "Our DFT code for the forces and phonopy 4.13 for the interpolation, with our own scripts for the force constants and sums", "known_error": "In our tests of r²SCAN, 11 of 136 crystals with a measured structure had an imaginary mode, and in 7 crystals whose lowest mode was at 20i to 73i cm⁻¹, VASP's lay within 9 cm⁻¹ of it."}, "notes": ["Wavevectors q are in the reciprocal axes of the conventional cell. After ≡ comes the shortest equivalent one.", "The remaining notes are on the crystal's structure and ground state.", "The gap in r²SCAN+rVV10 is typically 20 to 30% too narrow, by our tests."], "values": {"conductivity_W_per_m_K": null}, "structure": {"cell": {"a": 5.757, "c": 5.248}, "sites": [["Ag", "3a", 0, 0, 0], ["C", "3a", 0, 0, 0.3851], ["N", "3a", 0, 0, 0.6063]], "relaxed_in": "r²SCAN+rVV10", "starting_structure": "a calculated one from the Materials Project"}, "ground_state": {"method": "r²SCAN+rVV10", "program": "our DFT code", "energy_above_hull_meV_per_atom": 507, "magnetic_order": "none"}, "notes_on_the_results": {"notes": ["No conductivity was calculated, since the Boltzmann equation needs every phonon to be real.", "There are imaginary modes at 3 of the 13 wavevectors that were calculated. The lowest calculated mode is 16i cm⁻¹ at q = (0, 1/2, 1) ≡ (1/2, 1/2, 0). It has 81% of its kinetic energy on Ag and 10% on N, and moves the atoms mostly along c. So the crystal would probably distort at 0 K, unless zero-point motion prevents it. Heat can make such a structure stable, which harmonic phonons can't show."]}, "run_times": {"this_property": ["Our DFT code, r²SCAN+rVV10 single point, 22 runs: from 9 s (3 atoms, 8×8×8 k-mesh) to 18 s (6 atoms, 256 k-points) on 4 vCPUs (AMD EPYC), summing to 5.7 min.", "Our DFT code, r²SCAN+rVV10 single point, 52 runs (12 atoms, 128 k-points): 7 to 13 s each on 16 vCPUs (AMD EPYC), summing to 8.3 min.", "Our DFT code, r²SCAN DFPT permittivity and Born charges with their ground state (3 atoms, 6×6×6 k-mesh, further k-points of its own for the field's response): 5 s on 4 vCPUs (AMD EPYC).", "phonopy, phonon spectrum and thermal properties from given force constants (3 atoms): 2 s on 4 vCPUs (AMD EPYC).", "phonopy, phonon density of states from given force constants (3 atoms): 2 s on 4 vCPUs (AMD EPYC).", "Together these used 2.6 vCPU-hours."]}}